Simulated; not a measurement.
{"material": "HfC on GaN(000-1)", "family": "contacts to nitride semiconductors", "design": {"semiconductor": "GaN", "face": "(000-1)", "contact": "HfC"}, "name": "HfC on GaN(000-1)", "semiconductor": "GaN", "semiconductor_face": "(000-1)", "contact": "HfC", "contact_structure": "rock salt", "contact_space_group": "Fm-3m", "spin": "none, so any magnetic order is left out", "terminating_element": null, "segregated_element": null, "method": "Periodic cells of alternating semiconductor and contact, each with two interfaces and its own orientation of the contact, which takes the strain. The learned potential PET-MAD chose each cell's endings and arrangement. Our DFT code then relaxed all but the semiconductor's middle in r²SCAN (PAW, 480 eV). A barrier joins r²SCAN's Fermi level to the bulk's HSE06 band edges through the electrostatic potential in that middle, with spin–orbit coupling in the valence edge. It is the named face's, and the interface energy is the mean of that face's and the opposite one's. The interface energy is against the bulk semiconductor and the strained contact, whose strain energy is the learned potential's, at the chemical potentials given, which are in the middle of any range that is left free, and against the pure element for any added atoms. That with no reservoir has each cell at the potentials that favour it least, of those that the two crystals allow. A relaxation has settled once its forces are under 0.12 eV/Å and the next step promises under 0.03 eV, or once they are under 0.35 eV/Å and two steps have gained under 0.03 eV.", "check_against_measurements": {"summary": "This method failed its comparison with measurements on such contacts. Against published electron barriers of 13 contacts on GaN and AlN, it was 1.16 eV off (root mean square), though studies of n-type and p-type layers differ by more than that among themselves. Within one study, the difference between two contacts was 1.00 eV off, which is worse than the 0.42 eV of predicting none. AlGaN₂, BN, most compounds and interface energies are unchecked. That comparison came before the search was made to favour stoichiometric faces, and a rerun of most of its cases was still worse than predicting none. The calculated gaps of GaN and AlN are 3.15 and 5.61 eV, against a measured 3.43 (Liu et al., MRS Proceedings) and 6.02 (Physical Review B 82, 075208, 2010). So these values are this method's, and aren't known to be a real contact's.", "properties": {}}, "notes": ["with one cell, the barrier is that of the arrangement found, and another search could give a different one", "on this polar face the barrier is rough, as the potential's slope in the semiconductor's middle is followed in a straight line to the face", "every interface is clean and at 0 K; the search lets the outer 3 to 4 Å of each crystal mix, which for a reactive metal can take up most or all of the contact, as that may be only 11 Å thick", "the search is short and can miss the lowest arrangement, and the barriers have no image lowering or band bending", "the k-mesh is shifted to leave out the zone's centre, so states at a band's very edge aren't sampled; a negative barrier means that the Fermi level lies in the band, and its size is rough", "VASP supplied the band edges' small steps from the k-mesh to the true extrema, and the spin–orbit shift", "in choosing the cells, any more or less N than a stoichiometric face has was priced at whichever end of the semiconductor's range of chemical potentials favours it least", "the search could add or remove outer atoms, so the element that meets the contact needn't be the one that usually ends this face"], "caution": "Some of these results are doubtful; see the notes after them.", "electron_barrier_eV": 2.45, "hole_barrier_eV": 0.7, "hse06_band_gap_eV": 3.15, "interface_energy_J_per_m2": 0.08, "interface_energy_with_no_reservoir_J_per_m2": 2.26, "values_are": "means over the cells", "cells_without_a_result": 0, "barrier_standard_error_eV": 0.27, "barrier_standard_error_is": "from the 0.27 eV by which such a contact's cells usually scatter", "chemical_potentials_against_the_elements_eV": {"Ga": -0.65, "N": -0.65, "Hf": -1.14, "C": -1.14}, "cells": [{"contact_face": "(111)", "contact_strains_percent": [-2.8, -2.8], "area_angstrom2": 26.4, "formula": "C15Ga23Hf19N27", "electron_barrier_eV": 2.45, "hole_barrier_eV": 0.7, "interface_energy_J_per_m2": 0.08, "rough_electron_barrier_at_the_opposite_face_eV": 0.69, "depth_of_the_deepest_atom_whose_bonding_differs_from_the_bulks_angstrom": 5.1, "k_mesh": [6, 6, 1], "largest_force_eV_per_angstrom": 0.075, "relaxation_settled": true, "thickest_mixed_layer_angstrom": 1.2, "contact_atoms": 34, "contact_atoms_over_3.6_angstrom_from_the_semiconductors": 21, "structure_from_the_learned_potential": {"lattice_angstrom": [[4.783, 2.761, 0.0], [-4.783, 2.761, 0.0], [-3.172, 0.725, 39.103]], "species": ["Hf", "Hf", "Hf", "C", "C", "C", "Hf", "Hf", "Hf", "N", "N", "N", "Hf", "Ga", "N", "N", "N", "Ga", "Ga", "Ga", "Ga", "Ga", "N", "N", "N", "Ga", "Ga", "Ga", "N", "N", "N", "Ga", "Ga", "Ga", "N", "N", "N", "Ga", "Ga", "Ga", "N", "N", "N", "Ga", "Ga", "Ga", "N", "N", "N", "Ga", "Ga", "Ga", "N", "N", "N", "Ga", "Ga", "N", "N", "N", "Hf", "Hf", "Hf", "C", "C", "C", "Hf", "Hf", "Hf", "C", "C", "C", "Hf", "Hf", "Hf", "C", "C", "C", "Hf", "Hf", "Hf", "C", "C", "C"], "cartesian_positions_angstrom": [[-3.214, 2.969, -15.975], [3.185, 2.969, -15.974], [-0.014, 2.949, -15.982], [-0.016, 1.116, -14.631], [1.58, 3.88, -14.608], [-1.61, 3.88, -14.607], [-0.014, 4.731, -13.244], [-1.646, 2.069, -13.232], [1.618, 2.07, -13.228], [3.306, 3.037, -12.045], [-3.337, 3.037, -12.045], [-0.014, 2.818, -12.108], [-0.014, 1.042, -10.826], [-0.033, 3.234, -8.763], [-0.032, -0.175, -9.024], [-1.654, 2.564, -7.529], [1.601, 2.564, -7.526], [-3.439, 3.338, -7.766], [3.355, 3.354, -7.815], [-1.576, 2.753, -5.533], [0.001, 0.025, -5.553], [1.569, 2.756, -5.531], [-3.166, 3.688, -4.86], [3.166, 3.683, -4.868], [-0.004, 3.69, -4.896], [-3.188, 3.682, -2.917], [3.188, 3.682, -2.917], [0.0, 3.682, -2.917], [-1.594, 2.761, -2.277], [0.0, 0.0, -2.277], [1.594, 2.761, -2.277], [-1.594, 2.761, -0.32], [0.0, 0.0, -0.32], [1.594, 2.761, -0.32], [-3.188, 3.682, 0.32], [3.188, 3.682, 0.32], [0.0, 3.682, 0.32], [-3.188, 3.682, 2.277], [3.188, 3.682, 2.277], [0.0, 3.682, 2.277], [-1.594, 2.761, 2.917], [0.0, 0.0, 2.917], [1.594, 2.761, 2.917], [-1.593, 2.763, 4.893], [0.001, 0.003, 4.871], [1.595, 2.764, 4.871], [-3.203, 3.693, 5.502], [3.189, 3.666, 5.503], [0.014, 3.693, 5.503], [-3.134, 3.656, 7.461], [-1.594, 0.984, 7.463], [-0.054, 3.654, 7.463], [-1.596, 2.763, 8.025], [-4.781, 2.765, 8.104], [1.593, 2.766, 8.104], [0.002, 0.006, 9.962], [1.598, 2.768, 9.962], [3.19, 3.536, 10.959], [0.133, 3.762, 10.96], [1.465, 1.0, 10.961], [-0.035, 1.868, 12.284], [-1.596, 4.57, 12.287], [-3.156, 1.869, 12.289], [0.001, 0.005, 13.567], [1.595, 2.766, 13.567], [-1.594, 2.767, 13.588], [3.19, 3.682, 14.991], [0.008, 3.693, 14.991], [1.589, 0.932, 14.991], [-3.187, 1.846, 16.317], [3.189, 1.844, 16.317], [-0.001, 1.846, 16.317], [1.596, 2.768, 17.696], [-1.592, 2.768, 17.692], [0.002, 0.007, 17.696], [1.595, 0.924, 19.043], [-1.594, 0.924, 19.043], [0.001, 3.686, 19.043], [-3.186, 1.846, 20.404], [3.19, 1.847, 20.41], [0.002, 1.847, 20.41], [1.595, 2.762, 21.764], [-1.593, 2.764, 21.764], [0.0, 0.003, 21.764]]}, "structure_relaxed_in_r2scan": {"lattice_angstrom": [[4.783, 2.761, 0.0], [-4.783, 2.761, 0.0], [-3.184, 1.061, 39.109]], "species": ["Hf", "Hf", "Hf", "C", "C", "C", "Hf", "Hf", "Hf", "N", "N", "N", "Hf", "Ga", "N", "N", "N", "Ga", "Ga", "Ga", "Ga", "Ga", "N", "N", "N", "Ga", "Ga", "Ga", "N", "N", "N", "Ga", "Ga", "Ga", "N", "N", "N", "Ga", "Ga", "Ga", "N", "N", "N", "Ga", "Ga", "Ga", "N", "N", "N", "Ga", "Ga", "Ga", "N", "N", "N", "Ga", "Ga", "N", "N", "N", "Hf", "Hf", "Hf", "C", "C", "C", "Hf", "Hf", "Hf", "C", "C", "C", "Hf", "Hf", "Hf", "C", "C", "C", "Hf", "Hf", "Hf", "C", "C", "C"], "cartesian_positions_angstrom": [[-3.206, 2.63, -16.015], [3.196, 2.63, -16.016], [-0.005, 2.606, -16.022], [-0.005, 0.781, -14.68], [1.592, 3.541, -14.633], [-1.601, 3.541, -14.633], [-0.005, 4.402, -13.307], [-1.629, 1.725, -13.282], [1.62, 1.725, -13.282], [3.318, 2.691, -12.089], [-3.328, 2.691, -12.087], [-0.005, 2.472, -12.098], [-0.006, 0.69, -10.918], [-0.013, 3.266, -8.562], [-0.018, -0.303, -8.995], [-1.636, 2.534, -7.556], [1.614, 2.529, -7.555], [-3.419, 3.311, -7.796], [3.38, 3.321, -7.818], [-1.578, 2.74, -5.518], [-0.001, 0.014, -5.572], [1.575, 2.739, -5.517], [-3.167, 3.674, -4.864], [3.165, 3.674, -4.867], [-0.001, 3.678, -4.906], [-3.188, 3.682, -2.917], [3.188, 3.682, -2.917], [0.0, 3.682, -2.917], [-1.594, 2.761, -2.277], [0.0, 0.0, -2.277], [1.594, 2.761, -2.277], [-1.594, 2.761, -0.32], [0.0, 0.0, -0.32], [1.594, 2.761, -0.32], [-3.188, 3.682, 0.32], [3.188, 3.682, 0.32], [0.0, 3.682, 0.32], [-3.188, 3.682, 2.277], [3.188, 3.682, 2.277], [0.0, 3.682, 2.277], [-1.594, 2.761, 2.917], [0.0, 0.0, 2.917], [1.594, 2.761, 2.917], [-1.594, 2.761, 4.889], [-0.0, -0.001, 4.873], [1.594, 2.761, 4.873], [-3.2, 3.688, 5.501], [3.188, 3.668, 5.501], [0.012, 3.688, 5.501], [-3.133, 3.647, 7.464], [-1.595, 0.985, 7.464], [-0.055, 3.648, 7.464], [-1.594, 2.761, 8.049], [-4.784, 2.76, 8.101], [1.595, 2.759, 8.101], [-0.001, -0.004, 9.965], [1.594, 2.757, 9.965], [3.188, 3.526, 10.967], [0.13, 3.754, 10.966], [1.464, 0.992, 10.966], [-0.031, 1.85, 12.282], [-1.595, 4.56, 12.281], [-3.16, 1.85, 12.283], [-0.0, -0.005, 13.567], [1.594, 2.756, 13.567], [-1.595, 2.756, 13.575], [3.187, 3.666, 14.986], [0.008, 3.681, 14.986], [1.586, 0.919, 14.986], [-3.187, 1.836, 16.304], [3.188, 1.833, 16.304], [-0.002, 1.836, 16.304], [1.594, 2.758, 17.679], [-1.594, 2.758, 17.676], [-0.001, -0.004, 17.679], [1.594, 0.916, 19.024], [-1.595, 0.917, 19.026], [0.001, 3.678, 19.026], [-3.189, 1.839, 20.373], [3.188, 1.84, 20.382], [-0.0, 1.84, 20.383], [1.594, 2.758, 21.744], [-1.594, 2.761, 21.742], [-0.001, -0.0, 21.742]]}}], "notes_on_the_results": {"notes": ["in cell 1 the two interfaces together hold much more N than the semiconductor's formula gives, as the search could add and remove atoms; a real contact with less N to draw on could have another barrier", "the search could add or remove atoms at the chemical potentials given, as if from a reservoir, and the interface energy includes what that gained; had the two crystals been their only source, with pure elements left over, the same cells would give 2.26 J/m², or less if those elements reacted in turn"]}, "run_times": ["structure search with the learned potential PET-MAD, 2 runs (84 to 196 atoms): 349 to 996 s each on 16 vCPUs (AMD EPYC).", "r²SCAN relaxation in our DFT code (84 atoms): 447 s on 16 vCPUs (Intel Xeon).", "r²SCAN single point in our DFT code (84 atoms): 537 s on 16 vCPUs (Intel Xeon)."]}